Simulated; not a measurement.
{"formula": "Sc3NiPd2", "space_group": "P4/mmm", "property": "orbital make-up of the electronic states", "method": {"name": "r²SCAN, with Löwdin's projections of the states", "program": "our DFT code", "known_error": "In our tests on 61 crystals, our DFT code and VASP agreed within 0.05 eV on a centre and 1 point on a share nine times in ten, but another choice of orbitals often changes a share by 10 to 60% of itself, and typically moves a centre by 0.1 eV, or by 0.3 for an early metal's d and 0.7 for a metal's p."}, "notes": ["Our DFT code projects the states on free atoms' orbitals, made orthogonal by Löwdin's method, and our own script averages over energy, so counts and shares are approximate.", "A shell's centre is the mean energy of the middle 80% of its filled states, over all its element's atoms, and its marks are the means around their 10% and 90% points. Its count includes its share of the bonds, so a formally empty shell has one too.", "Energies are from the Fermi level, and states are counted down to −12 eV, or −17 for Sc 3d. A shell may have gaps between its marks, so its centre is a mean and needn't be a level. Weight in a distant band can pull a mark far out, and the centre too.", "Densities of states are of both spins, and are converged to about 5%, except beside narrow peaks and in dips. Those at the Fermi level are averaged over about 0.1 eV, so beside a steep edge they take in its tail.", "The rest of the states lies in shells that aren't named, such as most elements' outer s, or in no orbital, as between the atoms. Most metals' empty p shells aren't projected on, so their neighbours' counts and shares take in part of that weight.", "The d shell of Sc is wide enough to take in part of the neighbours' states, so its weight in the filled states and at the Fermi level can be too high."], "values": {"filled_shells": {"Sc 3d": {"electrons_per_atom": 1.8, "centre_eV": -2.36, "lower_mark_eV": -4.4, "upper_mark_eV": -0.3}, "Ni 3d": {"electrons_per_atom": 8.9, "centre_eV": -2.11, "lower_mark_eV": -2.9, "upper_mark_eV": -1.3}, "Pd 4d": {"electrons_per_atom": 9.3, "centre_eV": -3.72, "lower_mark_eV": -4.6, "upper_mark_eV": -2.6}}, "states_at_the_fermi_level_per_eV_per_atom": 0.59, "mean_states_per_eV_per_atom_in_ranges_from_the_fermi_level": {"−1.5 to 0 eV": 0.52, "−0.3 to 0 eV": 0.58, "0 to 0.3 eV": 0.68, "0 to 1.5 eV": 1.04}, "shares_at_the_fermi_level_percent": {"Sc 3d": 50, "Ni 3d": 13, "Pd 4d": 10, "the rest": 27}, "states_at_the_fermi_level_per_eV_per_atom_of_its_element": {"Sc 3d": 0.6, "Ni 3d": 0.44, "Pd 4d": 0.17}}, "structure": {"cell": {"a": 3.235, "c": 9.816}, "sites": [["Sc", "1a", 0, 0, 0], ["Sc", "2g", 0, 0, 0.3438], ["Ni", "1d", 0.5, 0.5, 0.5], ["Pd", "2h", 0.5, 0.5, 0.1701]], "relaxed_in": "r²SCAN", "starting_structure": "a calculated one from the Alexandria database"}, "ground_state": {"method": "r²SCAN", "program": "our DFT code", "energy_above_hull_meV_per_atom": 4, "magnetic_order": "none"}, "notes_on_the_results": {"notes": ["Within 1.5 eV of the Fermi level the density of states, per eV and atom and averaged over about 0.1 eV, is highest (1.79) at +1.15 eV. It stays above half of that from +0.53 to +1.38 eV. Within 1.5 eV of the Fermi level it is lowest (0.36) at −0.95 eV."]}, "run_times": {"this_property": ["Our DFT code, r²SCAN single point with density of states (6 atoms, 484 k-points, 2,800-point k-mesh for the density of states): 33 s on 4 vCPUs (AMD EPYC)."]}}